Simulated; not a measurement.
{"formula": "La7Pt2S2", "space_group": "Imm2", "property": "electric field gradients and quadrupole couplings", "method": {"name": "r²SCAN", "program": "dft", "known_error": "In our tests on 74 crystals, none a known magnet or with a U, 83 quadrupole couplings lay typically 10% from the measured ones, but small ones can be far off, and in four salts with nearly degenerate d orbitals Fe's Mössbauer splittings were mostly 1.6 to 3 times too large."}, "notes": ["The gradients are for atoms at rest. Vzz is the tensor's principal value of largest size. A coupling is the size of eQVzz/h, for the isotope's tabulated quadrupole moment Q (Stone, IAEA, INDC(NDS)-0833, 2021). A site's number counts its element's sites in the structure's order.", "Spin–orbit coupling is left out, which can move the gradients at and beside Pt. In our tests it moved some heavy elements' by next to nothing, and Bi's in Bi₂Se₃ by over half.", "The gradients are those of the magnetic state, whose order, uneven filling of the orbitals or slight distortion can give a site a gradient or an asymmetry that the structure's symmetry forbids. Where it makes a site's atoms differ, the largest is given. An NQR line leaves out the hyperfine field of that order, which would split it.", "The remaining notes are on the crystal's structure and ground state.", "r²SCAN can give a metal moments that are too large, or that the real one lacks, and can choose the wrong order."], "caution": "Some of these results are doubtful; see the notes after them.", "structure": {"cell": {"a": 4.058, "b": 15.956, "c": 9.7}, "sites": [["La", "2a", 0, 0, 0], ["La", "4d", 0, 0.1131, 0.4016], ["La", "4d", 0, 0.3176, 0.6004], ["La", "4d", 0, 0.3672, 0.2341], ["Pt", "4d", 0, 0.2471, 0.9063], ["S", "2a", 0, 0, 0.6794], ["S", "2b", 0, 0.5, 0.7372]], "relaxed_in": "r²SCAN", "starting_structure": "a guess, made by putting other elements into a known structure and scaling its cell"}, "values": {"sites": {"La1": {"Vzz_1e21_V_per_m2": 10.5, "asymmetry": 0.43, "Vzz_axis": "along b", "isotope": "139La", "quadrupole_coupling_size_MHz": 52.3, "highest_NQR_line_MHz": 11.0}, "La2": {"Vzz_1e21_V_per_m2": 8.43, "asymmetry": 0.38, "Vzz_axis": "towards a neighbouring S", "isotope": "139La", "quadrupole_coupling_size_MHz": 42.0, "highest_NQR_line_MHz": 8.87}, "La3": {"Vzz_1e21_V_per_m2": -5.06, "asymmetry": 0.13, "Vzz_axis": "at 44° to its shortest bond (to Pt)", "isotope": "139La", "quadrupole_coupling_size_MHz": 25.2, "highest_NQR_line_MHz": 5.39}, "La4": {"Vzz_1e21_V_per_m2": 14.3, "asymmetry": 0.06, "Vzz_axis": "at 90° to its shortest bond (to S)", "isotope": "139La", "quadrupole_coupling_size_MHz": 71.2, "highest_NQR_line_MHz": 15.3}, "Pt": {"Vzz_1e21_V_per_m2": null}, "S1": {"Vzz_1e21_V_per_m2": 2.41, "asymmetry": 0.46, "isotope": "33S", "quadrupole_coupling_size_MHz": 4.05, "highest_NQR_line_MHz": 2.1}, "S2": {"Vzz_1e21_V_per_m2": null}}}, "ground_state": {"method": "r²SCAN", "program": "dft", "energy_above_hull_meV_per_atom": 138, "magnetic_order": "ferromagnetic", "kind_of_order_is_decided_in_this_method": false}, "notes_on_the_results": {"notes": ["In 10²¹ V/m², Vzz comes out as −23.2 (asymmetry 0.51) at Pt. That isn't given as a value, since it's what is left of large parts that cancel, on which our codes have disagreed.", "In 10²¹ V/m², Vzz comes out as −0.4 (asymmetry 0.34) at S2. That isn't given as a value, since it changes much with the k-points.", "At La1, a coarser mesh of k-points changes the gradient by 7%.", "At La2, a coarser mesh of k-points changes the gradient by 14%.", "At La3, a coarser mesh of k-points changes the gradient by 11%.", "At La4, a coarser mesh of k-points changes the gradient by 7%.", "At S1, a coarser mesh of k-points may change the gradient by up to a quarter, or by 0.04 × 10²¹ V/m² where it is small.", "The remaining notes are on the crystal's structure and ground state.", "The magnetic order is undecided, since a rougher run with opposed spins, which are slight within the atomic spheres, ended near or below parallel spins and wasn't followed up."]}, "run_times": {"this_property": ["r²SCAN single point with electric field gradients, 2 runs (11 atoms, spin-polarised): 3.2 min (640 k-points) and 3.5 min (288 k-points) on 16 vCPUs (AMD EPYC)."]}}